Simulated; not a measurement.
{"material": "amorphous Hf₄₀Si₃₆Al₂₄ oxynitride with 45% N", "family": "amorphous high-κ oxides", "design": {"base": "Al", "second": "Si", "second_percent": 36, "third": "Hf", "third_percent": 40, "fourth": null, "fourth_percent": 0, "nitrogen": 45}, "nominal_atomic_percent": {"Al": 9.47, "Hf": 15.78, "N": 27.25, "O": 33.3, "Si": 14.2}, "method": "One cell of this glass, which learned potentials quenched from the melt and DFT then relaxed. One cell's values scatter about the glass's. Springs kept the hot anions from pairing. So fast a quench leaves more disorder than a real glass has, and the composition may really crystallise or unmix. VASP then calculated the cells in r²SCAN+rVV10 at one k-point, without spin. A cell counts as relaxed if no force is over 0.15 eV/Å. A learned potential proposes how the ions follow a strain or a field, and directions in which it slides are pinned. That can leave one cell's modulus a fifth too high. The moduli are Voigt's averages, an upper bound. Neighbours are counted within 1.32 times the cation's usual distance to its three nearest anions, and their means are over the cations. The mean bond length averages each kind of bond's median. The formation energy is from the elements' crystals and molecules, whose runs had their own cutoff and k-meshes, with no correction. The electrons' responses are plain r²SCAN's. The spectrum is of independent electrons on a finer mesh, with the empty bands raised by HSE06's shift. Tauc's line is fitted where α is 30,000 to 200,000 per cm, and no gap is given where it ends well below the cells' lowest transitions. The index is at 633 nm, from ε∞ in a finite field, with that spectrum's dispersion.", "check_against_measurements": {"summary": "Against measurements on dense films and bulk glasses of oxides and oxynitrides, this method's mean error, and its root-mean-square error in a change, were: density 1% low and 5% (45 cases); Young's modulus 18% low and 21% (29 cases); index 1% high and 3% (34 cases); dielectric constant κ 3% low and 37% (76 cases); Tauc gap 13% low and 23% (31 cases, and 1 with no value). Over amorphous materials of all sorts, they were 1% high and 2% for 50 bond lengths, and 1% high and 13% for 53 coordination numbers. No formation energy or thermal conductivity was compared.", "properties": {"density": {"bar": "met", "least_change_taken_as_resolved": "12%"}, "Young's modulus": {"bar": "missed, with an error in a change of 21% (23% among films), against a bar of 11% and 64% for predicting no change", "least_change_taken_as_resolved": "26%"}, "refractive index": {"bar": "missed, with an error in a change of 4.1% among films, against a bar of 3.5% and 19% for predicting no change", "least_change_taken_as_resolved": "7%"}, "dielectric constant κ": {"bar": "missed, with an error in a change of 37% (45% among films), against a bar of 15% and 90% for predicting no change", "least_change_taken_as_resolved": "57%"}, "Tauc gap": {"bar": "missed, with an error in a change of 23%, against a bar of 9% and 39% for predicting no change", "least_change_taken_as_resolved": "26%"}, "mean bond length": {"bar": "missed, with an error in a change of 2.7% among films, against a bar of 2% and 22% for predicting no change", "least_change_taken_as_resolved": "4%"}, "mean coordination number": {"bar": "missed, with an error in a change of 13% (15% among films), against a bar of 10% and 69% for predicting no change", "least_change_taken_as_resolved": "17%"}}}, "atoms_in_the_cell": {"Al": 9, "Hf": 16, "N": 27, "O": 33, "Si": 14}, "density_g_per_cm3": 6.023, "youngs_modulus_gpa": 142.676, "mean_coordination": 4.795, "mean_bond_length_angstrom": 1.945, "formation_energy_ev_per_atom": -2.387, "bulk_modulus_gpa": 110.619, "shear_modulus_gpa": 55.515, "failures": [], "structure_from_the_learned_potential": {"cubic_cell_side_angstrom": 10.689, "positions_angstrom": {"Al": [[3.232, 9.801, 2.912], [5.304, 5.284, 9.859], [9.412, 0.927, 10.275], [9.885, 3.857, 3.239], [0.576, 8.126, 7.249], [6.789, 3.104, 2.448], [7.016, 4.93, 7.666], [3.182, 4.39, 4.07], [6.034, 9.791, 8.667]], "Hf": [[6.461, 9.471, 5.603], [0.715, 9.622, 4.441], [4.582, 8.32, 0.356], [4.531, 0.921, 0.458], [5.855, 6.25, 4.711], [3.492, 4.827, 7.545], [1.749, 6.667, 2.379], [2.981, 10.435, 8.369], [9.033, 6.715, 5.683], [5.397, 1.855, 7.412], [2.837, 4.039, 0.394], [8.484, 1.233, 7.582], [8.532, 3.329, 5.65], [1.329, 2.108, 6.935], [1.313, 8.584, 10.647], [3.077, 7.42, 5.136]], "N": [[8.287, 2.679, 3.599], [1.73, 4.096, 6.669], [2.16, 8.427, 3.583], [2.896, 2.07, 0.536], [4.987, 7.988, 5.973], [9.98, 4.752, 4.966], [7.265, 3.029, 7.267], [5.731, 1.663, 2.063], [0.102, 9.08, 1.601], [4.737, 9.885, 1.784], [7.033, 10.541, 3.85], [2.962, 2.533, 4.251], [4.87, 0.531, 9.134], [2.639, 10.246, 10.527], [6.708, 0.106, 7.192], [5.435, 6.536, 0.656], [1.684, 0.273, 2.889], [9.48, 8.401, 6.972], [2.789, 7.735, 1.01], [3.248, 5.047, 2.223], [3.381, 1.017, 6.67], [1.617, 1.286, 8.751], [9.634, 10.636, 3.13], [4.367, 10.645, 4.208], [0.242, 1.051, 0.549], [5.434, 5.924, 7.992], [1.893, 5.735, 4.412]], "O": [[0.92, 0.964, 5.181], [4.48, 8.582, 8.732], [6.93, 4.529, 9.47], [0.489, 2.723, 3.142], [8.762, 8.154, 9.763], [7.408, 5.154, 5.677], [5.005, 4.082, 0.587], [8.345, 6.244, 7.696], [4.289, 5.072, 5.412], [0.555, 6.65, 0.45], [9.884, 8.107, 3.977], [4.49, 3.345, 8.3], [3.377, 5.256, 9.565], [8.144, 8.339, 1.735], [8.412, 10.552, 0.51], [9.276, 4.984, 10.236], [5.375, 2.181, 5.402], [10.006, 2.575, 6.957], [10.268, 5.179, 2.151], [7.384, 7.679, 4.92], [0.384, 6.493, 6.495], [8.715, 1.069, 5.519], [0.894, 4.07, 0.165], [4.48, 7.048, 3.57], [7.81, 3.64, 1.162], [5.954, 4.772, 2.986], [1.431, 8.724, 8.639], [6.464, 9.185, 10.341], [8.581, 2.379, 9.671], [1.656, 8.908, 6.063], [3.111, 6.888, 7.231], [9.511, 0.11, 8.75], [6.897, 8.388, 7.858]], "Si": [[8.384, 0.906, 3.924], [9.403, 8.913, 2.594], [8.411, 7.865, 8.168], [1.549, 1.741, 3.802], [4.942, 5.322, 1.744], [1.752, 1.094, 10.441], [10.521, 5.204, 0.524], [4.712, 7.391, 7.559], [5.614, 0.23, 2.969], [8.131, 3.825, 10.313], [7.979, 9.039, 0.232], [0.248, 0.095, 1.913], [0.851, 5.146, 5.644], [3.988, 1.398, 5.093]]}}, "structure_relaxed_by_dft": {"cubic_cell_side_angstrom": 10.663, "positions_angstrom": {"Al": [[3.226, 9.754, 2.91], [5.281, 5.263, 9.819], [9.388, 0.92, 10.26], [9.848, 3.847, 3.224], [0.586, 8.101, 7.234], [6.764, 3.096, 2.437], [7.012, 4.928, 7.651], [3.19, 4.377, 4.061], [6.027, 9.776, 8.648]], "Hf": [[6.437, 9.449, 5.591], [0.703, 9.593, 4.452], [4.562, 8.3, 0.344], [4.513, 0.922, 0.452], [5.844, 6.232, 4.697], [3.487, 4.814, 7.508], [1.72, 6.645, 2.379], [2.974, 10.402, 8.337], [9.013, 6.701, 5.645], [5.393, 1.865, 7.4], [2.838, 4.04, 0.381], [8.473, 1.235, 7.576], [8.511, 3.313, 5.635], [1.326, 2.098, 6.911], [1.297, 8.557, 10.623], [3.065, 7.413, 5.123]], "N": [[8.265, 2.662, 3.577], [1.723, 4.088, 6.664], [2.13, 8.401, 3.576], [2.887, 2.076, 0.519], [4.968, 7.981, 5.967], [9.955, 4.75, 4.945], [7.256, 3.038, 7.257], [5.711, 1.652, 2.068], [0.095, 9.049, 1.605], [4.726, 9.852, 1.782], [7.022, 10.504, 3.838], [2.955, 2.521, 4.245], [4.859, 0.537, 9.101], [2.64, 10.227, 10.507], [6.697, 0.118, 7.182], [5.415, 6.522, 0.649], [1.691, 0.262, 2.885], [9.465, 8.393, 6.933], [2.774, 7.701, 1.009], [3.24, 5.03, 2.223], [3.366, 1.014, 6.661], [1.609, 1.286, 8.727], [9.615, 10.596, 3.143], [4.369, 10.59, 4.221], [0.239, 1.045, 0.559], [5.433, 5.923, 7.974], [1.902, 5.714, 4.405]], "O": [[0.917, 0.953, 5.166], [4.467, 8.569, 8.71], [6.909, 4.518, 9.451], [0.471, 2.708, 3.137], [8.746, 8.137, 9.735], [7.405, 5.154, 5.656], [4.991, 4.067, 0.58], [8.332, 6.24, 7.678], [4.295, 5.047, 5.414], [0.546, 6.643, 0.427], [9.854, 8.062, 3.977], [4.514, 3.365, 8.315], [3.357, 5.264, 9.527], [8.12, 8.298, 1.728], [8.381, 10.529, 0.522], [9.258, 4.976, 10.189], [5.364, 2.175, 5.386], [9.985, 2.57, 6.934], [10.247, 5.183, 2.148], [7.353, 7.669, 4.893], [0.388, 6.484, 6.479], [8.693, 1.069, 5.511], [0.892, 4.053, 0.185], [4.457, 7.03, 3.558], [7.805, 3.641, 1.165], [5.946, 4.765, 2.978], [1.435, 8.699, 8.623], [6.445, 9.159, 10.312], [8.556, 2.367, 9.649], [1.668, 8.908, 6.067], [3.096, 6.863, 7.219], [9.499, 0.096, 8.741], [6.884, 8.384, 7.818]], "Si": [[8.36, 0.903, 3.914], [9.371, 8.883, 2.596], [8.398, 7.86, 8.133], [1.546, 1.732, 3.787], [4.927, 5.316, 1.743], [1.741, 1.094, 10.415], [10.493, 5.197, 0.515], [4.695, 7.376, 7.542], [5.599, 0.214, 2.964], [8.11, 3.821, 10.286], [7.956, 9.013, 0.233], [0.252, 0.086, 1.921], [0.851, 5.136, 5.631], [3.98, 1.38, 5.082]]}}, "run_times": ["melt and quench on the learned potential PET-MAD-S 1.6 (with VASP's single points, to correct its pressure), 6 runs (99 to 104 atoms): 3,444 to 11,661 s each on 4 vCPUs (AMD EPYC, Intel Xeon).", "r²SCAN+rVV10 relaxation in VASP, 6 runs (99 to 104 atoms): 190 to 596 s each on 16 vCPUs (AMD EPYC, Intel Xeon).", "r²SCAN response to a field in VASP, 4 runs (99 to 104 atoms): 1,277 to 1,743 s each on 16 vCPUs (AMD EPYC).", "r²SCAN+rVV10 force constants in VASP, 4 runs (99 to 104 atoms): 533 to 805 s each on 16 vCPUs (AMD EPYC).", "r²SCAN+rVV10 elastic constants in VASP, 6 runs (99 to 104 atoms): 571 to 1,376 s each on 16 vCPUs (AMD EPYC, Intel Xeon).", "HSE06 levels in VASP, 4 runs (99 to 104 atoms): 117 to 164 s each on 16 vCPUs (AMD EPYC, Intel Xeon).", "r²SCAN optical spectrum in VASP, 4 runs (99 to 104 atoms): 472 to 1,000 s each on 16 vCPUs (AMD EPYC, Intel Xeon)."]}